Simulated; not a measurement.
{"formula": "Ba3TmRu2O9", "space_group": "P6_3/mmc", "property": "band gap", "method": {"name": "HSE06, without phonons or spin–orbit coupling", "program": "our DFT code", "known_error": "In our one test on a magnet of a 4d or 5d metal HSE06's gap was about 2 eV wider than the measured one, and in 44 magnetic insulators of 3d metals it missed by 0.7 eV on average."}, "notes": ["Real 4f levels can lie within the gap, and absorb light below it.", "The remaining notes are on the crystal's structure and ground state.", "Tm is calculated as trivalent, with its 4f electrons held in the core, so their moment and levels are left out. Its PAW file is pslibrary's, regenerated with an added f projector that was set by agreement with VASP.", "Tm's empty 4f level may really lie below the conduction band, and narrow the gap.", "r²SCAN can choose the wrong magnetic order, or give one to a crystal that really has none."], "caution": "The crystal's structure or ground state is in some doubt; see the notes after the results.", "values": {"band_gap_eV": 1.57, "gap_type": "indirect", "valence_top_at": "K", "conduction_bottom_at": "A", "least_direct_gap_eV": 1.67, "least_direct_gap_at": "M"}, "structure": {"cell": {"a": 5.886, "c": 14.348}, "sites": [["Ba", "2b", 0, 0, 0.25], ["Ba", "4f", "1/3", "2/3", 0.096], ["Tm", "2a", 0, 0, 0], ["Ru", "4f", "1/3", "2/3", 0.6609], ["O", "6h", 0.5111, 0.0222, 0.25], ["O", "12k", 0.1746, 0.3492, 0.5872]], "relaxed_in": "r²SCAN", "starting_structure": "a measured one from the Crystallography Open Database"}, "ground_state": {"method": "r²SCAN", "program": "our DFT code", "energy_above_hull_meV_per_atom": 0, "band_gap_eV": 0.65, "magnetic_order_without_4f_moments": "antiferromagnetic"}, "notes_on_the_results": {"notes": ["The remaining notes are on the crystal's structure and ground state.", "The ground state leaves out spin–orbit coupling, which is strong on Ru, and can change or remove the moments, and with them the order and any gap."]}, "run_times": {"this_property": ["Our DFT code, HSE06 single point with band energies (30 atoms, 32 k-points, bands at 2 k-points, spin-polarised): 4.9 min on 16 vCPUs (AMD EPYC)."]}}